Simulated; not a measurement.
{"formula": "PrTiGe", "space_group": "P4/nmm", "property": "vacancy", "of": {"defect": "Ti vacancy", "charge": 0}, "method": {"name": "r²SCAN supercell, relaxed in a fixed cell", "program": "our DFT code", "known_error": "In 25 pure metals the vacancy's energy was 0.3 eV from the measured one on average and up to 1.1 eV off; no alloy or metallic compound was checked, and of magnetic compounds only two oxides, whose O vacancies were 0.3 and 0.9 eV too high."}, "notes": ["The remaining notes are on the crystal's structure and ground state.", "Pr is calculated as trivalent, with its 4f electrons held in the core, so their moment and levels are left out. Its PAW file is pslibrary's, regenerated with an added f projector that was set by agreement with VASP.", "r²SCAN can give a metal moments that are too large, or that the real one lacks, and can choose the wrong order."], "caution": "The crystal's structure or ground state is in some doubt; see the notes after the results.", "values": {"formation_energy_with_its_atom_put_in_its_element_eV": null, "element_as": null, "change_of_net_moment_without_4f_moments_muB": null}, "structure": {"origin_choice": 2, "cell": {"a": 4.127, "c": 8.15}, "sites": [["Pr", "2c", 0.25, 0.25, 0.3485], ["Ti", "2a", 0.75, 0.25, 0], ["Ge", "2c", 0.25, 0.25, 0.7816]], "relaxed_in": "r²SCAN", "starting_structure": "a measured one from the Crystallography Open Database"}, "ground_state": {"method": "r²SCAN", "program": "our DFT code", "energy_above_hull_meV_per_atom": 5, "magnetic_order_without_4f_moments": "antiferromagnetic"}, "notes_on_the_results": {"notes": ["Its energy isn't settled. The crystal itself has a lower form, into which the defect lets it relax. With the atom put back, the supercell of 48 atoms relaxes to 10 meV per atom under the crystal, or 0.46 eV in all. There Ti has moved furthest, by 0.01 Å, and to within 0.1 Å the space group is Pmma. In a metal, so small a gain may come from the sampling of k-points. In a supercell of 48 atoms that repeats every 10.0 Å, the calculation gave 2.12 eV for the vacancy, against ω-Ti (space group P6/mmm, lower in r²SCAN than its usual form). The cell's net moment changed by 0.95 μB. A lone vacancy's energy in this crystal may be very different, so nothing here counts as a value. A learned potential (PET-OMat) gave DFT its first guess.", "The remaining notes are on the crystal's structure and ground state.", "The crystal lies 5 meV per atom above another structure of this formula, one built by analogy in space group I4/mmm.", "In its magnetic order, a distortion shifts atoms by up to 0.06 Å, which is averaged out in the structure that is given."]}, "run_times": {"this_property": ["The learned potential PET-OMat, relaxations of a supercell with a vacancy (47 atoms, 1 defect position): 20 s on 16 vCPUs (AMD EPYC).", "Our DFT code, r²SCAN relaxation in a fixed cell, 2 runs (16 k-points, spin-polarised, 5 steps): 2.8 min (47 atoms) and 3.0 min (48 atoms) on 16 vCPUs (Intel Xeon).", "Our DFT code, r²SCAN single point, 4 runs (spin-polarised): from 48 s (24 atoms, 32 k-points) to 8.4 min (47 atoms, 128 k-points) on 16 vCPUs (Intel Xeon), summing to 17 min.", "Together these used 6.3 vCPU-hours.", "Its runs, timed or not, include those on the perfect crystal, but not any shared ones behind its element's energy."]}}